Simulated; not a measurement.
{"formula": "BaEu2Mn2O7", "space_group": "Cmcm", "property": "orbital make-up of the electronic states", "method": {"name": "r²SCAN+U (U = 1.7 eV on Mn), with Löwdin's projections of the states", "program": "our DFT code", "known_error": "In our tests on eleven compounds of Cr to Ni, VASP's U, which acts on other orbitals than our DFT code's, gave the d states 1 to 9 points more of the valence edge, in one made the lowest empty state another band's, and moved the d states' centre up by up to 0.4 eV and the anion's p down by up to 0.6 in the five where those were compared, while another choice of orbitals often changes a share by 10 to 60% of itself."}, "notes": ["Our DFT code projects the states on free atoms' orbitals, made orthogonal by Löwdin's method, and our own script averages over energy, so counts and shares are approximate.", "A shell's centre is the mean energy of the middle 80% of its filled states, over all its element's atoms, and its marks are the means around their 10% and 90% points. Its count includes its share of the bonds, so a formally empty shell has one too.", "What a shell has below the lowest energy that is counted, as in the 2s bands of N, O and F, is left out, so its count can be short.", "Energies are from the Fermi level, and states are counted down to −12 eV, or −17 for Ba 5p. A shell may have gaps between its marks, so its centre is a mean and needn't be a level. Weight in a distant band can pull a mark far out, and the centre too.", "The U lowers the filled states of the shell that it acts on and raises the empty ones, so these figures depend on its size.", "Densities of states are of both spins, and are converged to about 5%, except beside narrow peaks and in dips. Those at the Fermi level are averaged over about 0.1 eV, so beside a steep edge they take in its tail.", "The rest of the states lies in shells that aren't named, such as most elements' outer s, or in no orbital, as between the atoms. Most metals' empty p shells aren't projected on, so their neighbours' counts and shares take in part of that weight.", "The empty d shell of Ba is projected on for the shares, and not for the counts.", "The d shells of Ba and Eu are wide enough to take in part of the neighbours' states, so their weight in the filled states and at the Fermi level can be too high.", "These states are calculated without spin–orbit coupling, which would split Ba 5p and Eu 4f.", "The remaining notes are on the crystal's structure and ground state.", "r²SCAN can make the volume of a compound of divalent Eu 5% too small. It also binds trivalent Eu too weakly, by about 0.6 eV for each Eu atom beyond its usual error, in our test against measurement.", "r²SCAN+U can choose the wrong magnetic order, or give one to a crystal that really has none."], "caution": "The crystal's structure or ground state is in some doubt; see the notes after the results.", "values": {"filled_shells": {"Ba 5p": {"electrons_per_atom": 5.9, "centre_eV": -11.57, "lower_mark_eV": -11.9, "upper_mark_eV": -9.6}, "Eu 5d": {"electrons_per_atom": 1.1, "centre_eV": -3.8, "lower_mark_eV": -5.9, "upper_mark_eV": -2.2}, "Eu 4f": {"electrons_per_atom": 6.4, "centre_eV": -0.87, "lower_mark_eV": -1.5, "upper_mark_eV": -0.4}, "Mn 3d": {"electrons_per_atom": 4.9, "centre_eV": -4.47, "lower_mark_eV": -6.3, "upper_mark_eV": -1.6}, "O 2p": {"electrons_per_atom": 5.0, "centre_eV": -3.53, "lower_mark_eV": -5.9, "upper_mark_eV": -1.9}}, "states_at_the_fermi_level_per_eV_per_atom": 0.62, "mean_states_per_eV_per_atom_in_ranges_from_the_fermi_level": {"−1.5 to 0 eV": 0.79, "−0.3 to 0 eV": 0.34, "0 to 0.3 eV": 0.44, "0 to 1.5 eV": 0.16}, "shares_at_the_fermi_level_percent": {"Eu 4f": 82, "O 2p": 9, "Mn 3d": 6, "Eu 5d": 1, "the rest": 2}, "states_at_the_fermi_level_per_eV_per_atom_of_its_element": {"Ba 5d": 0.01, "Eu 5d": 0.033, "Eu 4f": 3.04, "Mn 3d": 0.22, "O 2p": 0.099}}, "structure": {"cell": {"a": 19.944, "b": 5.538, "c": 5.517}, "sites": [["Ba", "4c", 0, 0.2473, 0.25], ["Eu", "8g", 0.1835, 0.2361, 0.25], ["Mn", "8g", 0.1007, 0.7488, 0.25], ["O", "4c", 0, 0.7351, 0.25], ["O", "8e", 0.1021, 0, 0], ["O", "8e", 0.3891, 0, 0], ["O", "8g", 0.2027, 0.7857, 0.25]], "relaxed_in": "r²SCAN+U (U = 1.7 eV on Mn)", "starting_structure": "a calculated one from the Materials Project"}, "ground_state": {"method": "r²SCAN+U", "program": "our DFT code", "energy_above_hull_meV_per_atom": 0, "magnetic_order": "ferromagnetic", "kind_of_order_is_decided_in_this_method": false}, "notes_on_the_results": {"notes": ["Within 1.5 eV of the Fermi level the density of states, per eV and atom and averaged over about 0.1 eV, is highest (2.23) at −1.15 eV. It stays above half of that from −1.23 to −1.02 eV. Within 1.5 eV of the Fermi level it is lowest (0.055) at +0.65 eV.", "The remaining notes are on the crystal's structure and ground state.", "Its Eu has a moment of about 6 μB, which marks it as trivalent, or nearly so. The real trivalent ion has no moment in its ground state, since its orbital moment, which is left out here, cancels its spin. r²SCAN+U also puts its one empty majority-spin 4f level at or just above the Fermi level, which closes any real gap or makes it far too narrow.", "The magnetic order is undecided, since the lowest states are too close to rank with confidence.", "The electrons with a U may settle in several states, and this is the lowest that a search found in this cell.", "r²SCAN puts europium's filled 4f states too high, which often closes a gap, and then makes its magnetic order unreliable. In that functional the crystal's electrons nearly fill whole bands, so the real one may well be a semiconductor."]}, "run_times": {"this_property": ["Our DFT code, r²SCAN+U single point with density of states, 2 runs (24 atoms, 7×7×7 k-mesh, 12×12×12 k-mesh for the density of states, spin-polarised): 7.9 to 8.2 min each on 16 vCPUs (AMD EPYC).", "Of these, the runs added for the analysis of the shells (methods run: r²SCAN+U) used 2.2 vCPU-hours.", "Of these, the runs added for the analysis of the Fermi level (methods run: r²SCAN+U) used 2.1 vCPU-hours.", "A calculation may also rest on runs that weren't added for it."]}}